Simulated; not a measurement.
{"formula": "Ba8AuSb5", "space_group": "I-4", "property": "orbital make-up of the electronic states", "method": {"name": "r²SCAN+rVV10, with Löwdin's projections of the states", "program": "our DFT code", "known_error": "In our tests on 61 crystals, our DFT code and VASP agreed within 0.05 eV on a centre and 1 point on a share nine times in ten, but another choice of orbitals often changes a share by 10 to 60% of itself, and typically moves a centre by 0.1 eV, or by 0.3 for an early metal's d and 0.7 for a metal's p."}, "notes": ["Our DFT code projects the states on free atoms' orbitals, made orthogonal by Löwdin's method, and our own script averages over energy, so counts and shares are approximate.", "A shell's centre is the mean energy of the middle 80% of its filled states, over all its element's atoms, and its marks are the means around their 10% and 90% points. Its count includes its share of the bonds, so a formally empty shell has one too.", "Energies are from the valence-band top, and states are counted down to −12 eV, or −17 for Ba 5p, Sb 5s and Sb 5p. A shell may have gaps between its marks, so its centre is a mean and needn't be a level. Weight in a distant band can pull a mark far out, and the centre too.", "The shares of the highest filled and the lowest empty state are means over any states that are degenerate with them. Those within 0.3 eV can differ, since a flatter band nearby can outweigh that state.", "The rest of the states lies in shells that aren't named, such as most elements' outer s, or in no orbital, as between the atoms. Most metals' empty p shells aren't projected on, so their neighbours' counts and shares take in part of that weight.", "The empty d shell of Ba is projected on for the shares, and not for the counts.", "The d shell of Ba is wide enough to take in part of the neighbours' states, so its weight in the filled states can be too high.", "These states are calculated without spin–orbit coupling, which would split Au 5d, Ba 5p and Sb 5p.", "The remaining notes are on the crystal's structure and ground state.", "Without spin–orbit coupling, a narrow gap in r²SCAN+rVV10 of a compound of Sb, Te, Hg or Tl can be too wide as well as too narrow.", "With spin–orbit coupling a gap in r²SCAN+rVV10 is usually too narrow, so it needn't be nearer the real one than the gap without."], "values": {"filled_shells": {"Ba 5p": {"electrons_per_atom": 6.0, "centre_eV": -13.4, "lower_mark_eV": -13.7, "upper_mark_eV": -13.2}, "Au 5d": {"electrons_per_atom": 9.9, "centre_eV": -3.93, "lower_mark_eV": -4.0, "upper_mark_eV": -3.9}, "Sb 5s": {"electrons_per_atom": 1.8, "centre_eV": -7.66, "lower_mark_eV": -8.0, "upper_mark_eV": -7.5}, "Sb 5p": {"electrons_per_atom": 4.9, "centre_eV": -0.85, "lower_mark_eV": -1.7, "upper_mark_eV": -0.2}}, "shares_within_0.3_eV_of_the_valence_band_top_percent": {"Sb 5p": 72, "Ba 5d": 23, "the rest": 5}, "shares_within_0.3_eV_of_the_conduction_band_bottom_percent": {"Ba 5d": 69, "Sb 5p": 7, "Sb 5s": 1, "the rest": 23}, "shares_of_the_highest_filled_state_percent": {"Sb 5p": 75, "Ba 5d": 19, "the rest": 5}, "shares_of_the_lowest_empty_state_percent": {"Ba 5d": 73, "Sb 5p": 5, "Sb 5s": 1, "the rest": 21}}, "structure": {"cell": {"a": 10.411, "c": 10.387}, "sites": [["Ba", "8g", 0.0737, 0.1814, 0.3108], ["Ba", "8g", 0.0754, 0.3285, 0.9495], ["Au", "2a", 0, 0, 0], ["Sb", "2c", 0, 0.5, 0.25], ["Sb", "8g", 0.1285, 0.2518, 0.6286]], "relaxed_in": "r²SCAN+rVV10", "starting_structure": "a calculated one from the Alexandria database"}, "ground_state": {"method": "r²SCAN+rVV10", "program": "our DFT code", "energy_above_hull_meV_per_atom": 0, "magnetic_order": "none"}, "notes_on_the_results": {"notes": ["The highest energy at which Ba 5p holds most of the states is −13.13 eV, and the next band begins 4.95 eV above that."]}, "run_times": {"this_property": ["Our DFT code, r²SCAN+rVV10 single point with density of states, 2 runs (14 atoms, 4×4×4 k-mesh, 8×8×8 k-mesh for the density of states): 76 to 84 s each on 16 vCPUs (AMD EPYC).", "Of these, the runs added for the analysis of the shells (methods run: r²SCAN+rVV10) used 20 vCPU-minutes.", "Of these, the runs added for the analysis of the band edges (methods run: r²SCAN+rVV10) used 22 vCPU-minutes.", "A calculation may also rest on runs that weren't added for it."]}}